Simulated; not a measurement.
{"formula": "Mg2InIrO6", "space_group": "R3", "property": "electric field gradients and quadrupole couplings", "method": {"name": "r²SCAN", "program": "dft", "known_error": "These runs use the DFT code's usual PAW data, as the ground state did."}, "notes": ["The gradients are for atoms at rest. Vzz is the tensor's principal value of largest size. A coupling is the size of eQVzz/h, for the isotope's tabulated quadrupole moment Q (Stone, IAEA, INDC(NDS)-0833, 2021). A site's number counts its element's sites in the structure's order.", "Spin–orbit coupling is left out, which can move the gradients at and beside In and Ir. In our tests it moved some heavy elements' by next to nothing, and Bi's in Bi₂Se₃ by over half.", "The gradient at Ir depends on how its open d shell is filled, which spin–orbit coupling, left out here, can change. In our tests on four salts of Fe with nearly degenerate d orbitals, the splittings were mostly 1.6 to 3 times too large.", "The remaining notes are on the crystal's structure and ground state.", "The magnetic orders were compared without spin–orbit coupling, which is strong on Ir, and can change which is lowest.", "r²SCAN can choose the wrong magnetic order, or give one to a crystal that really has none."], "caution": "Some of these results are doubtful; see the notes after them.", "structure": {"cell": {"a": 5.22, "c": 14.03}, "sites": [["Mg", "3a", 0, 0, 0], ["Mg", "3a", 0, 0, 0.4927], ["In", "3a", 0, 0, 0.209], ["Ir", "3a", 0, 0, 0.6963], ["O", "9b", 0.0121, 0.7154, 0.6049], ["O", "9b", 0.0256, 0.3394, 0.7658]], "relaxed_in": "r²SCAN", "starting_structure": "a calculated one from the Alexandria database"}, "values": {"sites": {"Mg1": {"Vzz_1e21_V_per_m2": 0.97, "asymmetry": 0.14, "isotope": "25Mg", "quadrupole_coupling_size_MHz": 4.68, "highest_NQR_line_MHz": 1.4}, "Mg2": {"Vzz_1e21_V_per_m2": 0.77, "asymmetry": 0.93, "isotope": "25Mg", "quadrupole_coupling_size_MHz": 3.69, "highest_NQR_line_MHz": 0.986}, "In": {"Vzz_1e21_V_per_m2": 6.33, "asymmetry": 0.33, "isotope": "115In", "quadrupole_coupling_size_MHz": 118, "highest_NQR_line_MHz": 19.5}, "Ir": {"Vzz_1e21_V_per_m2": 26.2, "asymmetry": 0.14, "Vzz_axis": "at 21° to its shortest bond (to O)", "isotope": "191Ir", "quadrupole_coupling_size_MHz": 518, "highest_NQR_line_MHz": 260}, "O1": {"Vzz_1e21_V_per_m2": 9.82, "asymmetry": 0.36, "isotope": "17O", "quadrupole_coupling_size_MHz": 6.08, "highest_NQR_line_MHz": 1.78}, "O2": {"Vzz_1e21_V_per_m2": 9.67, "asymmetry": 0.23, "isotope": "17O", "quadrupole_coupling_size_MHz": 5.99, "highest_NQR_line_MHz": 1.78}}}, "ground_state": {"method": "r²SCAN", "program": "dft", "energy_above_hull_meV_per_atom": 74, "magnetic_order": "antiferromagnetic"}, "notes_on_the_results": {"notes": ["By Löwdin's projections in the DFT code, Ir's d orbitals hold 6.74 electrons, and dxy + dx²−y² − (dxz + dyz)/2 − dz² is +0.47, with z along the axis of Vzz. These counts move charge from anions to cations, so they compare only between sites with like neighbours, and to about 0.03 electron. A positive imbalance makes Vzz more positive, but uneven p orbitals, which aren't counted, often outweigh it.", "The gradient at Ir is less sure than the known error says.", "The gradients are those of the magnetic state, whose order, uneven filling of the orbitals or slight distortion can give a site a gradient or an asymmetry that the structure's symmetry forbids. Where it makes a site's atoms differ, the largest is given. Vzz runs from +8.53 to +9.82 at O1 and from +7.02 to +9.67 at O2. An NQR line leaves out the hyperfine field of that order, which would split it.", "Where the asymmetry is near 1, Vzz's sign and axis say little.", "The remaining notes are on the crystal's structure and ground state.", "In its magnetic order, a distortion strains the crystal by up to 0.8% and shifts atoms by up to 0.05 Å, which is averaged out in the structure that is given.", "Without a U, the gap in r²SCAN of a compound with moments on an open d shell can be several times too narrow.", "By the formula's charges, its Ir has four 5d electrons, and in an octahedron spin–orbit coupling usually leaves such an ion with no moment (J = 0). So the real crystal may well have no moments on Ir, and no order of them. In our tests K₂OsBr₆ and Ba₂YIrO₆ kept their moments even with the coupling, though both are really non-magnetic (Warzanowski et al., doi:10.1103/PhysRevB.108.125120, 2023; and Hammerath et al., arXiv:1707.06027, 2017)."]}, "run_times": {"this_property": ["r²SCAN single point with electric field gradients (20 atoms, 256 k-points, spin-polarised): 34 s on 16 vCPUs (Intel Xeon).", "r²SCAN single point (20 atoms, 256 k-points, spin-polarised): 54 s on 16 vCPUs (AMD EPYC).", "Together these used 23 vCPU-minutes."]}}